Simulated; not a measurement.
{"formula": "CaLaY2", "space_group": "R-3m", "property": "plasma frequency and Fermi velocity", "method": {"name": "r²SCAN", "program": "The DFT code and BoltzTraP2 26.3.1", "known_error": "In our tests on 28 metals, its plasma frequencies missed the measured ones by 13% in the median and were mostly too high, most of all in the magnets Fe and FeSn, at 1.7 and 2.6 times the measured."}, "notes": ["BoltzTraP2 interpolated the bands from 420 irreducible k-points. The sums over the Fermi surface are at 300 K, without spin–orbit coupling. The plasma frequency is Drude's, unscreened. All electrons are taken to have one mean free path λ, which isn't calculated. Correlations that make electrons heavier are left out.", "These are the figures of the magnetic order that is given, and can change much with that order."], "caution": "The crystal's structure or ground state is in some doubt; see the notes after the results.", "structure": {"cell": {"a": 3.697, "c": 36.749}, "sites": [["Ca", "3a", 0, 0, 0], ["La", "3b", 0, 0, 0.5], ["Y", "6c", 0, 0, 0.2468]], "relaxed_in": "r²SCAN", "starting_structure": "a calculated one from the Alexandria database"}, "values": {"plasma_frequency_eV": 2.72, "rms_fermi_velocity_1e5_m_per_s": 2.81, "resistivity_times_mean_free_path_1e-16_ohm_m2": 19.9, "lowest_plasma_frequency_eV": 2.7, "highest_plasma_frequency_eV": 2.73, "resistivity_times_mean_free_path_along_best_axis_1e-16_ohm_m2": 19.8, "resistivity_times_mean_free_path_along_worst_axis_1e-16_ohm_m2": 19.9, "spin_polarisation_of_current_percent": -14}, "ground_state": {"method": "r²SCAN", "program": "dft", "energy_above_hull_meV_per_atom": 84, "magnetic_order": "ferromagnetic", "kind_of_order_is_decided_in_this_method": false}, "notes_on_the_results": {"notes": ["The plasma frequency is 2.73 eV in the ab plane and 2.70 along c, with a root mean square of 2.72.", "The resistivity times λ is 19.9 × 10⁻¹⁶ Ω m² in the ab plane and 19.8 along c, with a harmonic mean of 19.9.", "The mean plasma frequency is 1.79 eV for the majority spin and 2.05 eV for the minority spin, which add in squares. In these sums the two spins have 0.48 and 0.83 states per eV and atom, with root-mean-square velocities of 3.05 and 2.66 × 10⁵ m/s. With one relaxation time, the current's spin polarisation is 14%, in favour of the minority spin.", "The remaining notes are on the crystal's structure and ground state.", "The magnetic order is undecided, since a rougher run with opposed spins, which are slight within the atomic spheres, ended near or below parallel spins and wasn't followed up. DFT often gives a metal weak moments that the real one lacks, so this one's may not be real."]}, "run_times": {"this_property": ["r²SCAN single point with band energies, 5 runs (4 atoms, 1,600 k-points, spin-polarised): from 24 s (bands at 160 k-points) to 41 s (bands at 72 k-points) on 16 vCPUs (Intel Xeon), summing to 2.6 min.", "BoltzTraP2, band interpolation and Boltzmann transport, 3 runs (4 atoms, 11 bands): from 6 s (72 irreducible k-points) to 7 s (160 irreducible k-points) on 4 vCPUs (AMD EPYC), summing to 19 s.", "Together these used 43 vCPU-minutes."]}}